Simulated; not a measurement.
{"material": "amorphous Ge₄₈S₃₇Se₁₅", "nominal_atomic_percent": {"Ge": 48.0, "S": 37.0, "Se": 15.0}, "how_its_cells_were_made": "A learned potential (a NEP) cooled 6 melts of about 100 atoms (starting temperature 1200 K) at 0.7 K/ps, under 0.3 GPa, and another, PET-MAD, annealed them. VASP, in r²SCAN+rVV10 without spin, then relaxed each glass's atoms and volume at 0 K. The melts were cooled under a load, which was chosen to bring six trial glasses near their measured densities. So fast a quench leaves more disorder than a real glass has, and the composition may really crystallise or unmix.", "cell": "Number 3 of 6. One cell's values scatter about the glass's.", "atoms_in_the_cell": {"Ge": 48, "S": 37, "Se": 15}, "structure": {"method": "A learned potential's quench, last relaxed in r²SCAN+rVV10 by our DFT code.", "cubic_cell_side_angstrom": 13.53, "positions_angstrom": {"Ge": [[13.24, 9.72, 7.69], [8.78, 0.45, 3.76], [7.12, 0.47, 6.76], [3.14, 9.63, 1.26], [7.58, 7.2, 7.02], [6.9, 11.15, 2.73], [0.4, 5.74, 3.65], [0.95, 4.92, 11.1], [3.95, 2.84, 11.62], [6.86, 7.42, 1.65], [2.3, 6.39, 2.07], [12.3, 8.13, 11.75], [13.43, 11.57, 11.21], [3.0, 12.45, 3.4], [11.03, 9.82, 6.56], [10.37, 12.8, 0.33], [10.24, 7.08, 10.64], [3.84, 2.56, 2.17], [13.21, 10.97, 1.75], [10.88, 8.08, 2.64], [5.11, 9.7, 7.58], [4.59, 7.11, 2.99], [2.07, 8.86, 10.41], [9.32, 5.28, 4.53], [2.52, 3.82, 6.02], [7.95, 7.57, 11.66], [2.49, 4.26, 0.86], [2.91, 8.88, 8.12], [8.28, 1.8, 11.92], [10.08, 7.35, 6.41], [12.57, 2.22, 4.61], [1.42, 1.76, 5.13], [11.85, 1.44, 11.52], [5.77, 7.66, 10.36], [11.26, 0.19, 3.84], [3.28, 6.65, 10.81], [4.44, 4.97, 7.66], [5.51, 0.51, 0.1], [4.85, 5.99, 5.22], [3.75, 13.22, 7.21], [11.29, 12.58, 8.64], [11.68, 11.33, 4.59], [7.3, 2.48, 4.04], [10.42, 4.85, 11.67], [10.31, 2.33, 7.81], [6.6, 9.68, 0.64], [10.31, 5.16, 0.7], [5.56, 0.08, 10.17]], "S": [[4.6, 9.26, 13.13], [12.31, 7.33, 4.19], [4.01, 3.97, 4.25], [1.57, 9.55, 6.47], [8.21, 2.37, 6.43], [3.42, 1.14, 13.02], [8.23, 9.59, 12.64], [2.06, 1.11, 2.99], [7.12, 5.39, 5.6], [8.5, 12.79, 1.81], [11.48, 0.42, 6.97], [2.24, 11.69, 1.25], [3.55, 12.96, 9.43], [12.22, 13.3, 1.78], [6.05, 12.51, 12.07], [4.19, 9.36, 3.22], [8.56, 3.9, 10.93], [5.75, 2.29, 10.37], [6.5, 6.16, 8.77], [10.44, 0.03, 10.44], [1.88, 10.7, 11.68], [6.12, 8.59, 5.94], [11.38, 7.3, 0.64], [1.66, 13.47, 6.45], [1.07, 5.6, 5.74], [6.29, 9.74, 9.47], [13.47, 11.82, 8.89], [10.68, 10.31, 2.69], [5.05, 1.34, 6.48], [10.0, 10.82, 8.3], [4.84, 11.5, 6.28], [2.85, 6.58, 8.43], [0.67, 3.9, 13.15], [1.49, 8.17, 0.91], [8.02, 12.5, 5.35], [0.28, 11.01, 3.99], [8.87, 3.74, 2.94]], "Se": [[5.3, 13.09, 2.34], [13.48, 8.1, 9.46], [7.74, 5.89, 13.52], [10.64, 6.19, 8.45], [11.52, 10.46, 11.92], [12.19, 3.57, 10.39], [10.46, 1.86, 13.42], [12.97, 3.72, 2.73], [11.57, 3.69, 6.16], [2.37, 3.23, 9.93], [8.6, 7.6, 3.4], [4.44, 4.7, 12.99], [6.95, 2.3, 0.48], [7.41, 12.95, 8.85], [0.33, 0.27, 11.95]]}}, "density": {"method": "The volume that VASP's r²SCAN+rVV10 gave after the learned potential's quench.", "known_error": "It was about 4% under the measured density in 32 chalcogenide glasses and films.", "g_per_cm3": 3.93}, "thermal_conductivity": {"method": "Calculated by the harmonic theory of Allen and Feldman, in r²SCAN+rVV10 without spin, by our plane-wave PAW DFT code. That relaxed the cell's atoms again at its volume, to 0.003 eV/Å, and found its force constants by perturbation theory, at 300 eV and Γ. They were interpolated to 4×4×4 wavevectors, with the long-ranged forces of the Born charges. A mode's diffusivity sums its couplings to the others by the heat flux, and we gave that sum's delta function a Gaussian's standard deviation of 0.53 meV, which is four spacings of the lower half of the modes. The modes have Bose–Einstein statistics, and the structure is frozen at every temperature. Anharmonicity, the long free paths of sound waves, any electrons' heat and a film's interfaces are left out.", "known_error": "It usually reads low, and it failed its check on changes. For about 35 chalcogenide glasses and films at room temperature, it gave a median of about 0.75 of the measured value, and 0.6 to 1.15 for eight in ten. Most bulk selenides read about 0.7, as did Ge₂Sb₂Te₅, the best-measured film, while one laboratory's films and two Te-rich glasses mostly read high. It followed the changes among bulk Ge–Ga–Se glasses, but among like tellurides it did worse than assuming none. Other temperatures are unchecked, and many such glasses soften or crystallise below 600 K.", "at_300_k_w_per_m_k": 0.243, "along_x_y_and_z_at_300_k_w_per_m_k": [0.252, 0.25, 0.226], "by_temperature_w_per_m_k": {"100 K": 0.206, "150 K": 0.226, "200 K": 0.235, "250 K": 0.24, "300 K": 0.243, "400 K": 0.246, "500 K": 0.247, "600 K": 0.248}}, "dielectric_response": {"method": "Perturbation theory in r²SCAN+rVV10 by our DFT code, on one shifted k-point, with the ions' part from the harmonic modes at Γ. One soft mode can dominate that part in a cell.", "known_error": "These weren't checked against measurements, and defect levels in a quenched cell's gap can inflate them. In 99 chalcogenide cells the electronic constant was a median 6% above that of a method in VASP, and the static one 9%. In this cell, the program warned that the k-points may be too few for this response.", "electronic_dielectric_constant": 10.4, "static_dielectric_constant": 17.8, "mean_born_charges_e": {"Ge": 2.05, "S": -1.99, "Se": -1.64}}, "run_times": ["r²SCAN+rVV10 relaxation, perturbation theory with a field and Allen–Feldman sums in our DFT code (100 atoms): 494 s on 16 vCPUs (AMD EPYC)."]}